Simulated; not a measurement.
{"formula": "CaSbF5", "space_group": "Pbcm", "property": "effective masses", "method": {"name": "r²SCAN without spin–orbit coupling or phonons, as the bare bands' conductivity masses, averaged over each edge's carriers at 300 K", "program": "The DFT code and BoltzTraP2 26.3.1", "known_error": "We have no test on bands as narrow as its holes', whose masses depend strongly on the functional, and whose real carriers often hop as small polarons, while in our tests the electrons' masses of 12 semiconductors were 8% off HSE06's."}, "notes": ["A carrier's mass is the harmonic mean over directions.", "The distance to the next band is the least at one k-point, among the states within 0.1 eV of the edge.", "Spin–orbit coupling on its heavy atoms can change the masses markedly.", "Coordinates of k are in the reciprocal axes of the conventional cell.", "The remaining notes are on the crystal's structure and ground state.", "The gap of a halide in r²SCAN is typically 25 to 35% too narrow, by our tests."], "caution": "Some of these results are doubtful; see the notes after them.", "values": {"electron_mass_mₑ": 0.91, "electron_masses_by_direction_mₑ": {"along b": 0.71, "along c": 1.1, "along a": 1.1}, "electron_density_of_states_mass_mₑ": 0.91, "effective_density_of_conduction_states_at_300_K_per_cm3": 2.2e+19, "conduction_bottom_at": "Γ", "distance_to_the_next_conduction_band_eV": 0.25, "hole_mass_mₑ": 6.3, "hole_masses_by_direction_mₑ": {"along c": 3.4, "along a": 8.8, "along b": 14}, "hole_density_of_states_mass_mₑ": 8.6, "effective_density_of_valence_states_at_300_K_per_cm3": 6.4e+20, "valence_top_at": "zone-boundary point k = (0.5, 0, 0)", "distance_to_the_next_valence_band_eV": 0.0}, "structure": {"cell": {"a": 4.107, "b": 8.27, "c": 11.381}, "sites": [["Ca", "4c", -0.0139, 0.25, 0], ["Sb", "4d", 0.3697, 0.0575, 0.25], ["F", "4d", 0.0236, 0.2212, 0.25], ["F", "8e", 0.0522, 0.5118, 0.6099], ["F", "8e", 0.5046, 0.7167, 0.1091]], "relaxed_in": "r²SCAN", "starting_structure": "a calculated one from the Open Quantum Materials Database"}, "ground_state": {"method": "r²SCAN", "program": "dft", "energy_above_hull_meV_per_atom": 12, "magnetic_order": "none"}, "notes_on_the_results": {"notes": ["A check of the slopes at some points suggests that the interpolation makes the holes about 9% too heavy."]}, "run_times": {"this_property": ["r²SCAN single point with band energies, 6 runs (28 atoms, 30 k-points): from 23 s (bands at 58 k-points) to 83 s (bands at 320 k-points) on 16 vCPUs (Intel Xeon), summing to 5.0 min.", "r²SCAN single point with band energies (28 atoms, 30 k-points, bands at 1 k-point): 38 s on 4 vCPUs (Intel Xeon).", "BoltzTraP2, band interpolation and Boltzmann transport (28 atoms, 7 bands, 521 irreducible k-points): 10 s on 4 vCPUs (AMD EPYC).", "Together these used 83 vCPU-minutes."]}}